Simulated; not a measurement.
{"formula": "Rb2SrBe2H8", "space_group": "R-3m", "property": "relaxed structure and formation energy", "method": {"name": "r²SCAN+rVV10", "program": "dft", "known_error": "On layered crystals in our tests, it missed measured formation enthalpies by 0.08 eV per atom and volumes by 1.9% on average. Its competing phases and elements may have used any of our builds. Put on one zero, their energies agreed within 0.13 meV per atom in nine of ten, but about one magnetic run in fifty ended in another state."}, "notes": ["A learned potential took the relaxation's first steps, and DFT finished it. No distortion of lower symmetry was looked for, except any that an order of spins or orbitals brings, so the crystal may be unstable against one.", "The hull is built from a list of measured and predicted phases of these elements, in the same method. Most of those were relaxed by a learned potential and then loosely by DFT, which in a few left the potential's cell as it was.", "The formation energy leaves out zero-point energy, which matters with so much hydrogen.", "A label such as H1 counts that element's sites, in the structure's order.", "The formation energy is relative to bcc Rb, fcc Sr (ferromagnetic in r²SCAN+rVV10, unlike the real metal; the moments lower that metal by about 8 meV per Sr atom), hcp Be and H₂ molecules.", "Our list of phases has no other structure of this formula, so none was compared.", "The gap in r²SCAN+rVV10 is typically 20 to 30% too narrow, by our tests."], "structure": {"cell": {"a": 5.243, "c": 21.766}, "sites": [["Rb", "6c", 0, 0, 0.2038], ["Sr", "3a", 0, 0, 0], ["Be", "6c", 0, 0, 0.3979], ["H", "6c", 0, 0, 0.3315], ["H", "18h", 0.1509, 0.8491, 0.5795]], "relaxed_in": "r²SCAN+rVV10", "before_relaxation": {"source": "a calculated one, made by putting other elements into a structure from the Materials Project or the Crystallography Open Database and relaxing it with the learned potential PET-OMat", "space_group": "R-3m", "cell": {"a": 5.283, "c": 22.555}, "sites": [["Rb", "6c", 0, 0, 0.2084], ["Sr", "3a", 0, 0, 0], ["Be", "6c", 0, 0, 0.3957], ["H", "6c", 0, 0, 0.3315], ["H", "18h", 0.1503, 0.8497, 0.5822]]}}, "values": {"formation_energy_eV_per_atom": -0.426, "energy_above_hull_meV_per_atom": 31, "cohesive_energy_eV_per_atom": 2.74, "band_gap_eV": 4.72, "gap_is_direct": false, "least_direct_gap_eV": 4.97, "density_g_per_cm3": 2.74, "volume_Å3_per_atom": 13.29, "magnetic_order": "none", "dimensions_of_bonding": 3, "is_polar": false, "nearest_neighbours_Å": {"Be–H": 1.44, "Sr–H": 2.52, "Rb–H": 2.78}, "neighbours": {"Rb": "10 H (7 at 2.78 and 3 at 3.03 Å)", "Sr": "12 H (6 at 2.52 and 6 at 3.03 Å)", "Be": "4 H (1 at 1.44 and 3 at 1.46 Å) [BeH₄ tetrahedron]", "H1": "1 Be at 1.44 Å, 1 Rb at 2.78 Å and 3 Sr at 3.03 Å", "H2": "1 Be at 1.46 Å, 1 Sr at 2.52 Å and 3 Rb (2 at 2.78 and 1 at 3.03 Å)"}, "shortest_distances_of_other_pairs_Å": {"Sr–Be": 3.34, "Rb–Be": 3.34, "Rb–Rb": 3.43}, "lowest_mixture_of_other_formulas": [{"formula": "Rb2BeH4", "space_group": "Pnma", "share_of_atoms": 0.538, "formation_energy_eV_per_atom": -0.39, "structure_is_by_analogy": true}, {"formula": "SrBeH4", "space_group": "Pnma", "share_of_atoms": 0.462, "formation_energy_eV_per_atom": -0.534, "structure_is_by_analogy": true}], "energy_above_that_mixture_meV_per_atom": 31}, "notes_on_the_results": {"notes": ["Through its 12 H, Sr shares edges with 6 Sr and 6 Be. Through its 4 H, Be shares edges with 3 Sr. That count leaves out Rb.", "No moments survive from a start with parallel spins.", "The band gap is indirect, from Γ to the zone-boundary point k = (0, 0, 1.5). The least direct gap lies at a point near k = (0, 0.04, 1.13). Here k is in the reciprocal axes of the conventional cell."]}, "run_times": {"relaxation_and_ground_state": ["The learned potential PET-MAD, first guess at the structure, which DFT may not use (13 atoms): 10 s on 4 vCPUs (AMD EPYC).", "r²SCAN+rVV10 single point, 2 runs (13 atoms): 10 s (245 k-points) and 17 s (108 k-points, spin-polarised) on 4 vCPUs (Intel Xeon).", "r²SCAN+rVV10 relaxation (13 atoms, 108 k-points, 5 steps): 6 s on 16 vCPUs (Intel Xeon).", "r²SCAN+rVV10 single point with band energies, 3 runs (13 atoms, 108 k-points): from 8 s (bands at 14 k-points) to 13 s (bands at 15 k-points) on 4 vCPUs (Intel Xeon), summing to 32 s.", "Together these used 6.2 vCPU-minutes."]}}